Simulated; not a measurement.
{"subject": "Diffusion of one C adatom on Ag(100)", "series": ["Adatoms on Ag(100), in which the adatom changes", "C adatoms on metals' fcc (100) faces, in which the substrate's metal changes"], "substrate": "The cell has Ag₈₀ and one adatom, in 11.53 × 11.53 Å at 90°, and is 23.7 Å high. It was cut from the fcc crystal (a = 4.077 Å in r²SCAN+rVV10), with close-packed rows along x, and its lowest 32 atoms are held. The clean slab was relaxed in each semilocal method, also from one random shake, which found nothing lower by over 0.02 eV. No other reconstruction was tried, whatever the real face does.", "method": {"r²SCAN+rVV10": "Plane-wave PAW in the DFT code, with a cutoff of 450 eV (the middle of a smooth one), 3 × 3 k-points centred on Γ, Gaussian smearing of 0.15 eV extrapolated to zero, and a dipole correction. Sites and saddles were run without spin, unless a test of each found a lower magnetic state. Each site and saddle is converged to 0.03 eV/Å on DFT's own forces, and each saddle's DFT curvature along its path is negative or nearly zero, unless a doubt says otherwise. Forces had an SCF tolerance of 1e-6 eV an atom, which is looser than the default. Each energy had the default, and the program's search for lower electronic states.", "PBEsol": "Converged in the same way at its own lattice constant (-0.6%), with a cutoff of 420 eV. Its points began at r²SCAN+rVV10's, and it had no search of its own for other sites or paths.", "RPBE": "Converged in the same way at its own lattice constant (+3.3%), with a cutoff of 420 eV. Its points began at r²SCAN+rVV10's, and it had no search of its own for other sites or paths.", "search": "The learned potential PET-MAD-S v1.6.0, corrected to this case's 14 r²SCAN+rVV10 points, proposed the structures. From 4 unlike places it found 1 site and traced 2 paths between sites. Exchange with the surface's atoms isn't covered. Every energy here is DFT's, but which sites a saddle joins, and the stability of each point in other directions, rest on that corrected potential.", "left_out": "The energies have no zero-point or thermal part, and no spin–orbit coupling. The cell is neutral, and the surface has no defects but those named."}, "known_errors": ["Against 87 measured barriers on flat faces, mostly of metals, r²SCAN+rVV10's median error is 26% (0.08 eV), more often too high than too low, which misses our mark of 20%. Between cases that share an adatom or a substrate and differ by over 0.1 eV, it has the right order in 169 of 186 pairs, with a mean error of 47% of the mean difference. The measurements have errors too, and those of different laboratories sometimes differ severalfold. On the 67 that all three have, the median errors are 25% in r²SCAN+rVV10, 26% in PBEsol and 19% in RPBE.", "Against 26 measured adsorption energies of metal atoms, nearly all on metals, r²SCAN+rVV10's median error is 26% (0.53 eV; always guessing the measured median gives 15%), and it binds too strongly in 21. That misses our mark of 10%.", "A harder search from other starts, begun on another potential, was made for 24 random cases of this sort. It changed none of 31 barriers by over 0.03 eV, and 2 more had a value in only one of the searches. Rearranged structures are only met by chance, and it met one over 0.1 eV below the usual search's lowest in 1 of those cases. In one its lowest site was 1.6 eV (20%) higher.", "In 15 random cases on flat metals, two more layers with a finer k-mesh and more vacuum changed barriers by a mean of 0.01 eV (2% of their mean size) and at most 0.03 eV, and adsorption energies by a mean of 0.04 eV (1% or less of their mean size) and at most 0.14 eV. In 1 case the larger cell gave no barrier. In one more the two cells' lowest sites were unlike structures, 2.8 eV apart.", "In 11 random cases on flat metals, a wider cell changed barriers by a mean of 0.01 eV (3% of their mean size) and at most 0.07 eV, and adsorption energies by a mean of 0.04 eV (1% of their mean size) and at most 0.11 eV. In one more the two cells' lowest sites were unlike structures, 1.1 eV apart."], "meanings": "An adsorption energy is from the clean slab and the free atom, and is negative where the atom binds. A barrier for hopping is the highest saddle on the lowest route that was found from the adatom's lowest site to a copy of it, less that site's energy. A structure counts as rearranged, and not as a site, if an atom of the slab has left its place, or if the adatom lies over 2 Å below where it would touch the slab from above (by covalent radii).", "energies_eV": {"adsorption energy": {"r²SCAN+rVV10": -4.116, "PBEsol": -4.916, "RPBE": -3.783}}, "not_found": ["The barrier for hopping in the easiest direction isn't given in r²SCAN+rVV10, PBEsol and RPBE, as a structure that it uses has a whole endless row of the surface slid along, which only so small a cell allows."], "agreement_between_methods": ["The adsorption energy spans 1.133 eV among these 3 methods, or 27% of their mean size.", "They agree on the sign of each energy that more than one of them gives."], "sites_and_saddles_in_r²SCAN+rVV10": {"lowest site": {"place": "a fourfold hollow", "nearest_neighbours_A": "4 Ag at 2.14, 1 Ag at 2.29", "height_over_the_clean_slab's_outermost_atom_A": 0.26, "most_displaced_atom_of_the_slab": "Ag, by 0.12 Å", "adatom's_Bader_charge_e": -0.71, "adatom's_Hirshfeld_moment_muB": 0.0, "change_in_the_work_function_eV": 0.17, "atoms_around_the_adatom_A": "C 0.00 0.00 0.00; Ag -1.51 -1.51 -0.18; Ag 1.51 -1.51 -0.18; Ag 1.51 1.51 -0.18; Ag -1.51 1.51 -0.18; Ag 0.00 0.00 -2.29; Ag -2.88 0.00 -2.26; Ag 0.00 -2.88 -2.26; Ag 0.00 2.88 -2.26; Ag 2.88 0.00 -2.26"}, "saddle of the hop, whose barrier isn't given": {"energy_over_the_lowest_site_eV": 0.924, "place": "beneath the surface", "nearest_neighbours_A": "1 Ag at 2.02, 1 Ag at 2.03, 2 Ag at 2.15", "height_over_the_clean_slab's_outermost_atom_A": -0.45, "most_displaced_atom_of_the_slab": "Ag, by 0.56 Å", "adatom's_Bader_charge_e": -0.63, "adatom's_Hirshfeld_moment_muB": 0.0, "change_in_the_work_function_eV": 0.02, "adatom's_rough_share_of_the_motion_along_the_path": 0.44, "atoms_around_the_adatom_A": "C 0.00 0.00 0.00; Ag -1.84 0.00 0.85; Ag 1.85 0.00 0.83; Ag 0.01 -1.46 -1.58; Ag 0.01 1.46 -1.58; Ag -1.45 -2.88 0.46; Ag -1.45 2.89 0.46; Ag 1.46 -2.88 0.46; Ag 1.46 2.89 0.46; Ag -2.88 -1.43 -1.53; Ag -2.88 1.43 -1.53; Ag 2.90 -1.43 -1.53; Ag 2.90 1.43 -1.53; Ag -1.45 0.00 -3.60; Ag 1.46 0.00 -3.60"}}, "clean_surface": {"work_function_eV": {"r²SCAN+rVV10": 4.29, "PBEsol": 4.39, "RPBE": 4.06}, "top_layer's_d_band_centre_from_the_Fermi_level_eV": {"r²SCAN+rVV10": {"Ag": -4.38}}}, "free_atom": {"moment_muB": {"r²SCAN+rVV10": 2.0, "PBEsol": 2.0, "RPBE": 2.0}}, "notes_on_the_results": {"doubts": ["The saddle of the hop lies beneath the surface."]}, "run_times": ["r²SCAN+rVV10 relaxation of a bulk metal in the DFT code (1 atoms): 8 s on 8 vCPUs (AMD EPYC).", "r²SCAN+rVV10 relaxation of a clean slab (80 atoms): 456 s on 16 vCPUs (AMD EPYC).", "search for sites and paths on the learned potential PET-MAD-S v1.6.0 (81 atoms): 77 s on 8 vCPUs (AMD EPYC).", "r²SCAN+rVV10 single points that steer the search in the DFT code, 3 runs (81 atoms): 14 to 22 s each on one H100.", "search for sites and paths on the learned potential PET-MAD-S v1.6.0, corrected to the DFT points so far, 3 runs (81 atoms): 166 to 273 s each on 8 vCPUs (Intel Xeon).", "r²SCAN+rVV10 points that settle a minimum, and its search for lower states, in the DFT code (81 atoms): 45 s on one H100.", "r²SCAN+rVV10 points that settle a saddle, and its search for lower states, in the DFT code, 2 runs (81 atoms): 46 to 55 s each on one H100.", "r²SCAN+rVV10 single point of a clean slab, with the search for lower states, in the DFT code (80 atoms): 440 s on 16 vCPUs (AMD EPYC).", "r²SCAN+rVV10 states of a free atom in the DFT code (1 atoms): 32 s on 8 vCPUs (AMD EPYC).", "PBEsol relaxation of a bulk metal in the DFT code (1 atoms): 8 s on 8 vCPUs (AMD EPYC).", "PBEsol relaxation of a clean slab, 2 runs (80 atoms): 26 to 237 s each on 16 vCPUs (AMD EPYC).", "PBEsol single point of a clean slab, with the search for lower states, in the DFT code (80 atoms): 247 s on 16 vCPUs (AMD EPYC).", "PBEsol states of a free atom in the DFT code (1 atoms): 39 s on 8 vCPUs (AMD EPYC).", "PBEsol points that settle a minimum, and its search for lower states, in the DFT code (81 atoms): 34 s on one H100.", "PBEsol points that settle a saddle, and its search for lower states, in the DFT code, 2 runs (81 atoms): 35 s each on one H100.", "RPBE relaxation of a bulk metal in the DFT code (1 atoms): 8 s on 8 vCPUs (AMD EPYC).", "RPBE relaxation of a clean slab, 2 runs (80 atoms): 24 to 261 s each on 16 vCPUs (AMD EPYC).", "RPBE single point of a clean slab, with the search for lower states, in the DFT code (80 atoms): 280 s on 16 vCPUs (AMD EPYC).", "RPBE states of a free atom in the DFT code (1 atoms): 84 s on 8 vCPUs (AMD EPYC 9755).", "RPBE points that settle a minimum, and its search for lower states, in the DFT code (81 atoms): 31 s on one H100.", "RPBE points that settle a saddle, and its search for lower states, in the DFT code, 2 runs (81 atoms): 36 to 38 s each on one H100."]}